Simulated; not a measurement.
{"formula": "Cs3NpCl6", "space_group": "C2/m", "property": "refractive index and optical absorption", "method": {"name": "r²SCAN+rVV10 by independent particles, moved to HSE06's gap, without excitons, local fields, phonons or spin–orbit coupling", "program": "dft", "known_error": "We have no test on magnets, and in our tests on 54 other crystals with direct gaps over 1.2 eV, it missed the refractive index measured below the gap by 3% on average."}, "notes": ["In a magnet one shift for all transitions is crude, and those within an ion's own shell, which colour many such crystals, are missing. With Np, spin–orbit coupling could lower the edge by anything from almost nothing to about 1.2 eV, and no value from this spectrum is corrected for that. If p, d or f levels of Np form a band edge, spin–orbit coupling mixes them, which can brighten a weak or forbidden transition, though not one that parity forbids, and can shrink the spread between polarisations. r²SCAN+rVV10 misplaces the f levels of Np, so the transitions from or to them are unreliable.", "Spin–orbit coupling, which is left out, splits a partly filled f shell, and may change the gap and this spectrum markedly.", "The onsets share the error of HSE06's gap. We have no test on such magnets, and in our tests on four magnetic dioxides of actinides HSE06 missed the measured gap by 0.3 eV on average.", "Coordinates of k are in the reciprocal axes of the conventional cell.", "The remaining notes are on the crystal's structure and ground state.", "A partly filled 5f shell has several states in r²SCAN, and a calculation can end in one that is up to 0.1 eV per atom above the lowest, with another gap and another ranking of the magnetic orders.", "The ground state's moments on neptunium are the spins alone, without the orbital moments that spin–orbit coupling brings. The real moments on neptunium, and their order, may be quite different, or they may vanish.", "r²SCAN puts the filled 5f levels of neptunium too high and the empty ones too low, so the real gap may be much wider than r²SCAN's, as it was by 1.5 to 2 eV in our tests of three dioxides.", "r²SCAN+rVV10 can choose the wrong magnetic order, or give one to a crystal that really has none."], "caution": "The crystal's structure or ground state is in some doubt; see the notes after the results.", "values": {"refractive_index_at_long_wavelengths": 1.6, "electronic_permittivity": 2.56, "refractive_index_at_589_nm": 1.62, "refractive_index_at_589_nm_by_polarisation": {"along b": 1.61, "at 60° from c": 1.62, "at 30° from a": 1.63}, "birefringence_at_long_wavelengths": 0.016, "birefringence_at_589_nm": 0.019, "abbe_number": 45, "onset_of_direct_absorption_at_1_per_μm_eV": 4.83, "onset_above_band_gap_eV": 1.13, "onset_of_direct_absorption_at_10_per_μm_eV": 5.05, "direct_absorption_at_589_nm_per_μm": 0, "efficiency_of_an_ideal_solar_cell_0.5_μm_thick_by_direct_absorption_percent": 0.0}, "structure": {"cell": {"a": 13.507, "b": 7.786, "c": 8.506, "beta": 120.55}, "sites": [["Cs", "2a", 0, 0, 0], ["Cs", "4i", 0.2354, 0, 0.732], ["Np", "2d", 0, 0.5, 0.5], ["Cl", "4i", 0.289, 0, 0.1814], ["Cl", "8j", 0.0767, 0.2567, 0.3561]], "relaxed_in": "r²SCAN+rVV10", "starting_structure": "a calculated one from the Alexandria database"}, "ground_state": {"method": "r²SCAN+rVV10", "program": "dft", "energy_above_hull_meV_per_atom": 47, "magnetic_order": "ferromagnetic", "kind_of_order_is_decided_in_this_method": false}, "notes_on_the_results": {"notes": ["Every transition is moved up by 1.80 eV, which makes the least direct gap 3.70 eV, as in HSE06. That is also its band gap.", "The transition across r²SCAN+rVV10's least direct gap, at the zone-boundary point k = (0.5, 0.5, −0.5), is forbidden or nearly so: its Kane energy 2|p|²/m is under 0.01 eV. No transition at that point up to 3.0 eV higher has a mean Kane energy of 1 eV.", "Direct absorption that is under 1 per μm, but can still matter in a thick piece, begins at the least direct gap of 3.70 eV.", "Some polarisation reaches 1 per μm at 4.69 eV, and at 4.99 eV all of them do, a spread of 0.30 eV. The first polarisation lies at 18° from a and the last at 50° from c, 89° apart.", "Up to 11 eV, the mean ε₂, smoothed by 0.1 eV, has 5 peaks, of which the lowest in energy and the most prominent are 1.2 at 5.2 eV, 3.4 at 8.6 eV, 2.8 at 9.3 eV and 3.2 at 10.3 eV.", "The remaining notes are on the crystal's structure and ground state.", "Another structure of this formula, one built by analogy with a form of Cs₃PrCl₆, in space group C2/c, lies 39 meV per atom below the crystal.", "The magnetic order is undecided, since the lowest states are too close to rank with confidence. The spins lie 7.8 Å or more apart and hardly couple, so they would be paramagnetic at all but the lowest temperatures."]}, "run_times": {"this_property": ["HSE06 single point with band energies, 2 runs (10 atoms, 3×3×3 k-mesh, bands at 6 k-points, spin-polarised): 6.0 to 8.2 min each on 16 vCPUs (Intel Xeon).", "PBEsol+U single point, 3 runs (10 atoms, 8 k-points, spin-polarised): 17 s to 1.7 min each on 4 vCPUs (Intel Xeon), summing to 2.6 min.", "PBEsol+U search for the lowest filling of the orbitals (10 atoms, 8 k-points, spin-polarised, light settings): 2.9 min on 4 vCPUs (Intel Xeon).", "r²SCAN+rVV10 single point with independent-particle optics, 2 runs (10 atoms, 128 k-points, spin-polarised): 59 s (1 k-point for the optics, 34 empty bands) and 13 min (77 empty bands, k·p interpolation between the k-points) on 16 vCPUs (Intel Xeon).", "Together these used 7.9 vCPU-hours."]}}